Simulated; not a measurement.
{"formula": "PbZr3O4F6", "space_group": "Fm-3m", "property": "Seebeck coefficient against doping and temperature", "of": {"carriers": "holes"}, "method": {"name": "Boltzmann equation at a constant relaxation time, on r²SCAN's bands with spin–orbit coupling", "program": "The DFT code and BoltzTraP2 26.3.1", "known_error": "In our only tests with gaps over 1 eV in r²SCAN, on three oxides and TiCoSb, whose gaps reach 2.2 eV, it fell short of all 14 measured coefficients, typically by a third."}, "notes": ["BoltzTraP2 interpolated the bands from 45 k-points that symmetry leaves distinct, and misses further points near the edges by about 1 meV.", "Each mass is that of one parabolic band with as many holes and the same conductivity or Seebeck coefficient.", "While one sign of carrier conducts, the coefficient depends on how the relaxation time changes with energy, and not on its length. The second set of values has scattering in proportion to the density of states, which in doped crystals missed measurements by more, nearly always falling short, and sometimes had the wrong sign.", "The highest power factor is sought among the dopings of 10¹⁷ to 10²¹ per cm³ that give the coefficient the carriers' own sign, and leave the Fermi level within 0.5 eV of the gap.", "Doping only moves the Fermi level in the static crystal's bands, which is crude at 10²¹ per cm³. Phonon drag and polarons are left out, and whether the crystal can be so doped or so heated isn't calculated.", "The remaining notes are on the crystal's structure and ground state.", "The gap in r²SCAN is typically 20 to 30% too narrow, by our tests.", "With spin–orbit coupling a gap in r²SCAN is usually too narrow, so it needn't be nearer the real one than the gap without."], "values": {"net_doping_per_cm3": [1e+18, 1e+19, 1e+20, 1e+21], "seebeck_coefficient_microvolt_per_K": {"300 K": [478, 283, 108, 27], "600 K": [563, 366, 177, 54], "900 K": [616, 418, 226, 78]}, "seebeck_coefficient_with_scattering_by_density_of_states_microvolt_per_K": {"300 K": [427, 238, 80, 14], "600 K": [517, 320, 136, 28], "900 K": [566, 368, 178, 43]}, "conductivity_over_relaxation_time_1e18_per_ohm_m_s": {"300 K": [0.032, 0.32, 3.3, 28], "600 K": [0.032, 0.32, 3.1, 28], "900 K": [0.031, 0.31, 3.0, 27]}, "fermi_level_below_the_valence_band_top_eV": {"300 K": [-0.08, -0.01, 0.08, 0.39], "600 K": [-0.21, -0.09, 0.06, 0.39], "900 K": [-0.36, -0.18, 0.02, 0.38]}, "conductivity_mass_in_electron_masses": {"300 K": [0.88, 0.88, 0.86, 1.0], "600 K": [0.89, 0.89, 0.9, 1.0], "900 K": [0.91, 0.91, 0.93, 1.0]}, "seebeck_mass_in_electron_masses": {"300 K": [0.89, 0.89, 0.85, 0.9], "600 K": [0.86, 0.86, 0.85, 0.91], "900 K": [0.86, 0.86, 0.86, 0.91]}, "highest_power_factor_over_relaxation_time_1e10_W_per_m_K2_s": {"300 K": 4.0, "600 K": 10, "900 K": 19}, "doping_at_that_power_factor_per_cm3": {"300 K": 6e+19, "600 K": 2e+20, "900 K": 4e+20}, "seebeck_coefficient_at_that_power_factor_microvolt_per_K": {"300 K": 142, "600 K": 137, "900 K": 130}, "gap_of_these_bands_eV": 3.06}, "structure": {"cell": {"a": 10.947}, "sites": [["Pb", "8c", 0.25, 0.25, 0.25], ["Zr", "24e", 0.2769, 0, 0], ["O", "32f", 0.3841, 0.3841, 0.3841], ["F", "48h", 0, 0.164, 0.164]], "relaxed_in": "r²SCAN", "starting_structure": "a calculated one from the Materials Project"}, "ground_state": {"method": "r²SCAN", "program": "dft", "energy_above_hull_meV_per_atom": 0, "magnetic_order": "none"}, "notes_on_the_results": {"notes": ["The bands have a gap of 3.06 eV, against a gap of 3.30 eV without spin–orbit coupling.", "Within 0.3 eV of their top, the valence bands have maxima at Γ (one valley)."]}, "run_times": {"this_property": ["r²SCAN+SOC single point with band energies, 3 runs (28 atoms, 3×3×3 k-mesh): from 13 s (bands at 3 k-points) to 70 s (bands at 68 k-points) on 16 vCPUs (Intel Xeon), summing to 1.7 min.", "BoltzTraP2, band interpolation and Boltzmann transport (28 atoms, 8 bands, 45 irreducible k-points): 4 s on 4 vCPUs (AMD EPYC).", "BoltzTraP2, band interpolation and search for valleys (28 atoms, 8 bands, 45 irreducible k-points): 3 s on 4 vCPUs (AMD EPYC).", "Together these used 27 vCPU-minutes."]}}